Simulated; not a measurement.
{"formula": "Mn2Ru", "space_group": "P6_3/mmc", "property": "plasma frequency and Fermi velocity", "method": {"name": "r²SCAN", "program": "The DFT code and BoltzTraP2 26.3.1", "known_error": "In our tests on 28 metals, its plasma frequencies missed the measured ones by 13% in the median and were mostly too high, most of all in the magnets Fe and FeSn, at 1.7 and 2.6 times the measured."}, "notes": ["BoltzTraP2 interpolated the bands from 780 irreducible k-points. The sums over the Fermi surface are at 300 K, without spin–orbit coupling, averaged over magnetic domains. The plasma frequency is Drude's, unscreened. All electrons are taken to have one mean free path λ, which isn't calculated. Correlations that make electrons heavier are left out.", "These are the figures of the magnetic order that is given, and can change much with that order.", "The remaining notes are on the crystal's structure and ground state.", "A non-collinear magnetic order, of which none was calculated, may be lower.", "r²SCAN can give a metal moments that are too large, or that the real one lacks, and can choose the wrong order."], "caution": "The crystal's structure or ground state is in some doubt; see the notes after the results.", "values": {"plasma_frequency_eV": 2.13, "rms_fermi_velocity_1e5_m_per_s": 1.66, "resistivity_times_mean_free_path_1e-16_ohm_m2": 20.0, "lowest_plasma_frequency_eV": 1.66, "highest_plasma_frequency_eV": 2.33, "resistivity_times_mean_free_path_along_best_axis_1e-16_ohm_m2": 16.9, "resistivity_times_mean_free_path_along_worst_axis_1e-16_ohm_m2": 31.5}, "structure": {"cell": {"a": 4.79, "c": 7.741}, "sites": [["Mn", "2a", 0, 0, 0], ["Mn", "6h", 0.1737, 0.3474, 0.25], ["Ru", "4f", "1/3", "2/3", 0.5706]], "relaxed_in": "r²SCAN", "starting_structure": "a calculated one from the Open Quantum Materials Database"}, "ground_state": {"method": "r²SCAN", "program": "dft", "energy_above_hull_meV_per_atom": 222, "magnetic_order": "antiferromagnetic"}, "notes_on_the_results": {"notes": ["The plasma frequency is 2.33 eV in the ab plane and 1.66 along c, with a root mean square of 2.13. On their own k-mesh, these sums have 0.81 states per eV and atom at the Fermi level.", "The resistivity times λ is 16.9 × 10⁻¹⁶ Ω m² in the ab plane and 31.5 along c, with a harmonic mean of 20.0.", "The remaining notes are on the crystal's structure and ground state.", "In its magnetic order, a distortion strains the crystal by up to 0.9% and shifts atoms by up to 0.04 Å, which is averaged out in the structure that is given."]}, "run_times": {"this_property": ["r²SCAN single point with band energies, 13 runs (24 atoms, 300 k-points, spin-polarised): from 68 s (bands at 52 k-points) to 4.5 min (bands at 260 k-points) on 16 vCPUs (Intel Xeon), summing to 31 min.", "BoltzTraP2, band interpolation and Boltzmann transport, 4 runs (24 atoms): from 4 s (28 bands, 140 irreducible k-points) to 8 s (28 bands, 780 irreducible k-points) on 4 vCPUs (AMD EPYC), summing to 22 s.", "Together these used 8.3 vCPU-hours."]}}